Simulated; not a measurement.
{"formula": "Li3CrH7", "space_group": "Cm", "property": "band gap", "method": {"name": "HSE06, without phonons or spin–orbit coupling", "program": "dft", "known_error": "In our tests on 44 magnetic insulators of 3d metals, HSE06 missed the measured gap, mostly an edge of absorption, by 0.7 eV on average, and was usually too wide."}, "notes": ["Whether the gap is direct is judged in the zone of the magnetic cell, which is twice as large as the crystal's primitive cell and folds its bands.", "HSE06 can open a false gap in a magnetic chalcogenide, pnictide or intermetallic compound of V, Cr, Fe, Co or Ni that is really a metal, or make a real gap far too wide: in one of our tests three times the measured one.", "Excitations within a partly filled d shell can absorb light far below this gap.", "The remaining notes are on the crystal's structure and ground state.", "r²SCAN can choose the wrong magnetic order, or give one to a crystal that really has none."], "values": {"band_gap_eV": 3.99, "gap_type": "direct", "least_direct_gap_eV": 3.99}, "structure": {"cell": {"a": 6.567, "b": 6.616, "c": 4.985, "beta": 128.01}, "sites": [["Li", "2a", 0, 0, 0], ["Li", "4b", 0.012, 0.2749, 0.4625], ["Cr", "2a", 0.456, 0, 0.9056], ["H", "2a", 0.1637, 0, 0.5167], ["H", "2a", 0.3199, 0, 0.1041], ["H", "2a", 0.6334, 0, 0.764], ["H", "4b", 0.1698, 0.3564, 0.2258], ["H", "4b", 0.3933, 0.2368, 0.778]], "relaxed_in": "r²SCAN", "starting_structure": "a calculated one from the Alexandria database"}, "ground_state": {"method": "r²SCAN", "program": "dft", "energy_above_hull_meV_per_atom": 49, "band_gap_eV": 2.96, "magnetic_order": "antiferromagnetic"}, "run_times": {"this_property": ["HSE06 single point with band energies (22 atoms, 40 k-points, bands at 7 k-points, spin-polarised): 32 s on 16 vCPUs (Intel Xeon)."]}}